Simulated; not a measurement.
{"formula": "CaU2Si2O10(OH)2·5H2O", "space_group": "P2_1", "property": "a calculation that gave no result", "of": {"calculation": "the study of a defect", "settings": {"put": "vacancy", "on": "O", "light": true}}, "method": {"name": "the study of a defect, for the crystal as relaxed in r²SCAN", "program": "VASP 6.6.1"}, "notes": ["The remaining notes are on the crystal's structure and ground state.", "Where empty 5f levels set the gap, that in r²SCAN can be far narrower than a hybrid functional's, and we haven't tested it against measurement.", "With spin–orbit coupling a gap in r²SCAN is usually too narrow, so it needn't be nearer the real one than the gap without."], "caution": "The crystal's structure or ground state is in some doubt; see the notes after the results.", "structure": {"cell": {"a": 6.676, "b": 7.012, "c": 15.833, "beta": 97.88}, "sites": [["Ca", "2a", 0.2319, 0.0024, 0.2322], ["U", "2a", 0.3637, 0.1107, 0.9937], ["U", "2a", 0.3655, 0.0444, 0.4952], ["H", "2a", 0.03, 0.674, 0.3404], ["H", "2a", 0.0322, 0.4772, 0.6279], ["H", "2a", 0.0761, 0.6656, 0.1218], ["H", "2a", 0.1485, 0.6739, 0.8231], ["H", "2a", 0.1843, 0.4194, 0.7095], ["H", "2a", 0.1765, 0.8889, 0.71], ["H", "2a", 0.2147, 0.5722, 0.1972], ["H", "2a", 0.2647, 0.4039, 0.3061], ["H", "2a", 0.2837, 0.9401, 0.7999], ["H", "2a", 0.4198, 0.2628, 0.7932], ["H", "2a", 0.4332, 0.2432, 0.6959], ["H", "2a", 0.4583, 0.3511, 0.2652], ["Si", "2a", 0.1578, 0.5459, 0.4674], ["Si", "2a", 0.1582, 0.6098, 0.9628], ["O", "2a", 0.026, 0.0374, 0.477], ["O", "2a", 0.0276, 0.1134, 0.9826], ["O", "2a", 0.0407, 0.4279, 0.6869], ["O", "2a", 0.0672, 0.6035, 0.8603], ["O", "2a", 0.0769, 0.5502, 0.3639], ["O", "2a", 0.1516, 0.6928, 0.1782], ["O", "2a", 0.2642, 0.8363, 0.7583], ["O", "2a", 0.3105, 0.3464, 0.256], ["O", "2a", 0.3124, 0.3662, 0.482], ["O", "2a", 0.3147, 0.4351, 0.9901], ["O", "2a", 0.3146, 0.7197, 0.4956], ["O", "2a", 0.3147, 0.7879, 0.9805], ["O", "2a", 0.357, 0.026, 0.3799], ["O", "2a", 0.357, 0.1209, 0.8777], ["O", "2a", 0.375, 0.0936, 0.1091], ["O", "2a", 0.3807, 0.0656, 0.6103], ["O", "2a", 0.4424, 0.3356, 0.7426]], "relaxed_in": "r²SCAN", "starting_structure": "a calculated one from the Materials Project"}, "ground_state": {"method": "r²SCAN", "program": "our DFT code", "energy_above_hull_meV_per_atom": 0, "magnetic_order": "none"}, "notes_on_the_results": {"notes": ["The perfect supercell's relaxation ran out of time or didn't settle.", "The remaining notes are on the crystal's structure and ground state.", "The ground state's band edges weren't searched for again with spin–orbit coupling, so its gap with that may be too wide."]}, "run_times": {"this_calculation": ["Our DFT code, r²SCAN single point, 2 runs (68 atoms): 15 s (18 k-points) and 47 s (60 k-points) on 16 vCPUs (AMD EPYC).", "Our DFT code, HSE06 single point with band energies (68 atoms, 18 k-points, bands at 1 k-point): 6.1 min on 32 vCPUs (Intel Xeon).", "Our DFT code, r²SCAN single point with band energies (68 atoms, 36 k-points, bands at 4 k-points): 25 s on 16 vCPUs (AMD EPYC)."]}}